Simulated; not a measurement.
{"title": "A matched pair for the selective deposition of Ru: Ru(EtCp)₂, with SiMe₃(NMe₂) as the inhibitor, on Ru(10-10) and on SiOCH", "precursor": "Ru(EtCp)₂ [bis(ethylcyclopentadienyl)ruthenium]", "inhibitor": "SiMe₃(NMe₂) [(dimethylamino)trimethylsilane]", "co-reactant": "H₂ [hydrogen]", "series": ["Selective deposition: Ru(EtCp)₂ [bis(ethylcyclopentadienyl)ruthenium], after SiMe₃(NMe₂) [(dimethylamino)trimethylsilane], on two surfaces. The first is each member in turn, and the second is methylated amorphous SiO₂ (a model of SiOCH), with 2.8 Si–CH₃ and 1.4 OH per nm²"], "method": "Plane-wave PAW DFT, on periodic slabs. Learned potentials quenched any glass and proposed the poses and paths, and r²SCAN+rVV10 refined the lowest, so it gives the structures, bond lengths and charges. The other functionals' energies are single points on those structures, with hybrids only where the slab has a gap. A lower pose or path may exist, and only a few sorts of first reaction were searched. On a layer those were up to three sorts at what is left of the surface, and one attack on the inhibitor.", "known_errors": "Such calculations failed our test of whether they predict a measured selectivity. A kinetic rule, which we fixed beforehand, turned their energies into a call of growth on one surface, on the other, or with no selectivity. It was right for 22 of 50 published cases (44%), where always saying “no selectivity” is right for 25. Of the 25 selective cases it got 6 and had 3 backwards, and it called 9 of the other 25 selective. Where all the functionals agreed it was right for 19 of 38. On 24 further cases it got 11, as does that same guess. This tests the slabs, the energies and that rule together, and says nothing of any one energy's accuracy. The simpler comparisons of rates that are given here weren't tested themselves, and neither they nor the methods' agreement should be read as a forecast of whether or where a film grows. Each surface is one small, ideal patch, which is taken to stay as it is. A rate is that of the most reactive site that was found, however scarce, so a face with few such sites can seem as reactive as one with many. Steps, grain boundaries, dirt, later reactions, the precursor's decomposition in the gas and the growth of nuclei are left out, so a ratio of first steps' rates isn't a film's selectivity. This method's transition states missed our check against measurements: r²SCAN+rVV10 put 18 of 19, mostly of small molecules on silicon and metals, lower against the gas than experiments do, and was off by 0.38 eV on average (76% of their mean size, or 3.7 decades in a rate at 250 °C), and rev-vdW-DF2 by 0.30 eV (59%). A second check judged r²SCAN+rVV10's mean errors by pass marks that we fixed beforehand. Its measurements are mostly of small molecules, and its desorptions mostly of weakly bound ones, near 200 K. The 55 free-energy barriers to desorption from metals were 22% off, mostly too high, which passes, but is no better than guessing one value for all (rev-vdW-DF2 was 30% off, mostly too low, and misses). Without Au and Ag r²SCAN+rVV10's error is 32%, which would miss. The 31 on bare oxides and graphite were 18% off, which passes (rev-vdW-DF2 was 29% off, and misses). The 20 prefactors of desorption were 1.5 decades off, mostly too high, which only just passes, but is no better than guessing one value for all. The 16 free-energy barriers to a first reaction on metals were 26% off, mostly too low, which misses (rev-vdW-DF2 was 26% off, mostly too low, and misses). The 14 free-energy barriers to a layer's decomposition on metals were 51% off, mostly too high, which misses, and is no better than guessing one value for all (rev-vdW-DF2 was 50% off, and misses). The worst was four times too high, in a perfect layer that left its fragments no free site, and 3 more layers gave no value. The 10 chances that a precursor reacts at a collision were 4.2 decades off, too high in 8, which misses, and is no better than guessing one value for all (rev-vdW-DF2 was 4.0 decades off, too high in 8, and misses). About half of those references are our estimates from the dose that saturates a face, whereas the calculation is for its best site. The 12 chances that H₂ or CH₄ reacts at a collision with a metal were 1.6 decades off, too high in 12, which passes (rev-vdW-DF2 was 1.0 decades off, too high in 10, and passes). The 43 full layers' densities were 27% off, which misses. On metals the outcome was right for 42 of 43 molecules that react on heating, and 18 of 27 that leave whole, which misses. Another 5 of its slowest cases hadn't ended. No rate was checked for a precursor of Mo, Ru or Hf, on a native oxide, or for any precursor on a layer. The SiOCH slab may not be in its lowest form. ", "definitions": "Energies are electronic ones, in eV, with no zero-point term. A binding energy, a top and a reaction energy count from the surface and the molecule apart, and are negative where they lie lower. A reaction's top is its highest saddle, or what stands in for one, and its products may lie higher still. Its barrier is that top above the whole molecule's bound state, as it's given. No barrier was searched between that state and the gas or a path's start, so the desorption barrier is taken as the binding's size. A reaction's values are those of the site where its path was followed, and its product may lie lower at another. A table of the fastest reaction's rates takes each method's own fastest at each temperature. But on a layer each reaction's way in from the gas was followed too, and gives the top where it's the harder step. A layer's loss counts from the intact layer, with any co-reactant apart. It's that of one of the better-held molecules, so a weaker one may go sooner, and the last ones later. A method that has no value for it is given r²SCAN+rVV10's in the fates. Those and the uptakes are a freshly dosed layer's, before any co-reactant. A star marks what is bound to the surface, and ·H a molecule or ligand that has taken up a hydrogen.", "rates": {"about": "Rates are by transition-state theory, from each named method's energies on r²SCAN+rVV10's structures, with a value for each temperature. The spread is the range of the methods' logarithms. rev-vdW-DF2 and optB88-vdW are close kin, so their agreement shows little. Gases are ideal, with their translation, rigid rotation, symmetry number and spin. Calculated vibrations are r²SCAN+rVV10's harmonic ones, of the whole molecule and of the surface's light atoms that it engages. A small imaginary one counts as real, and any under 50 cm⁻¹ is raised to that. Estimated vibrations come from a rule of ours, which turns a gas's rigid motions into soft vibrations and is fitted to calculated ones, so their prefactors are only typical ones. On 919 calculated states, most of them outside that fit, it misses the free energy's thermal part by 12% on average (about 13-fold in a rate at 280 °C), and by far more with bulky ligands, so it's shifted to match a like calculated state where there is one. For a bulky precursor that is bonded or reacting on an insulator's layer, that shift instead comes from fits of ours to how tightly its structure is held, made on about 4,000 calculated states. With each face left out in turn, they miss those states' thermal part by 5% on average (about threefold in a rate at 250 °C). They're less sure in the most crowded states, and at a top that is no saddle. On a conductor's layer the same fits are used, and are less sure, since they were made on insulators. They're corrected there by half of their mean miss on the clean face, for that precursor or else for others. Every site is taken to cover 0.2 nm², to match the calculated one, to ignore its neighbours and to trap each molecule that strikes it while it's empty. Desorption follows from that by detailed balance. “At once” marks a constant over kT/h, about 10¹³ s⁻¹, where this theory fails and no spread is given. A reaction's rate is how fast an unreacted site is converted for good, if that were its only reaction. A product can fall back until its by-product leaves, or until a further step uses it up, which is assumed to take a second. Only the time that a site spends unreacted is counted, so a rate can exceed that step's. A layer's group that leaves as a molecule counts as lost only once it's in the gas. An H atom that splits off an arriving molecule on a metal is assumed not to return. The rate includes the wait for a molecule, so it can't exceed the collisions, and methods that all reach that limit may still differ on the barrier. Tunnelling, other conformers and a weakly bound molecule's free gliding are left out, so the spread isn't the whole error. These are single steps on an ideal face, and not rates of growth.", "celsius": [150, 250, 350], "pressures_Pa": {"precursor": 10, "inhibitor": 100, "co-reactant": 100}}, "surfaces": {"Ru(10-10)": {"is": "bare Ru(10-10)", "note": "In r²SCAN+rVV10 this slab is slightly lower with weak magnetic moments, which are probably an artefact of the functional.", "work_function_eV": {"r²SCAN+rVV10": 4.86}}, "SiOCH": {"is": "methylated amorphous SiO₂ (a model of SiOCH), with 2.8 Si–CH₃ and 1.4 OH per nm²", "note": "This is one patch of 1.5 nm² of one glass, whose sites differ from each other and from other patches'. It has strained small rings, and hollows about 5 Å deep. Its methyls are all on top, where a real low-k film also has them inside, and often pores.", "slab's_band_edges_from_the_vacuum_eV": {"r²SCAN+rVV10": {"highest_filled": -7.73, "lowest_empty": -1.43}, "HSE06-D3(BJ)": {"highest_filled": -8.57, "lowest_empty": -1.24}}}}, "precursor_on_the_clean_surfaces": {"Ru(10-10)": {"cell": "0.92 nm², 64 atoms before the gas, 3×3 k-points and 510 eV", "doubts": ["Some of these results are doubtful; see the notes after them."], "whole_molecule": {"held_by": "5 bonds between its Ru and the face's Ru and 11 bonds between its C and the face's Ru", "shortest_distances_Å": {"its Ru to the face's Ru": 2.39, "its C to the face's Ru": 2.18}, "its_most_stretched_bond": "Ru–C, by 82%", "bader_charge_of_the_bound_molecule_e": -0.84, "binding_energy_eV": {"r²SCAN+rVV10": -3.8, "rev-vdW-DF2": -3.55, "optB88-vdW": -3.43, "spread": "0.37 eV (10%)"}, "vibrations": "calculated", "desorption": {"log10_prefactor_per_second_at_250_C": 17.8, "log10_rate_constant_per_second": {"r²SCAN+rVV10": [-29.3, -20.2, -14.2], "rev-vdW-DF2": [-26.3, -17.8, -12.1], "optB88-vdW": [-24.8, -16.6, -11.1], "spread": [4.5, 3.6, 3.1]}}}, "fastest_reaction_by_r²SCAN+rVV10_at_250_C": {"equation": "Ru(EtCp)₂ → C₁₄H₁₇Ru* + H*, by C–H scission", "doubts": ["Some of these results are doubtful; see the notes after them."], "sort": "scission of one of its C–H bonds", "lengths_at_its_top_Å": {"C–H, parting": 1.52}, "bader_charge_of_the_gas's_atoms_at_its_end_e": -1.18, "barrier_eV": {"r²SCAN+rVV10": 0.31, "rev-vdW-DF2": 0.28, "optB88-vdW": 0.28, "spread": "0.03 eV (10%)"}, "reaction_energy_eV": {"r²SCAN+rVV10": -4.17, "rev-vdW-DF2": -3.9, "optB88-vdW": -3.75, "spread": "0.42 eV (10%)"}, "vibrations": "calculated", "log10_prefactor_per_second_at_250_C": 13.2, "notes_on_the_results": {"doubts": ["On its path the molecule comes near its periodic image, so the values include that contact."]}}, "log10_rate_of_the_fastest_reaction_per_site_per_second": {"r²SCAN+rVV10": [4.2, 4.1, 4.1], "rev-vdW-DF2": [4.2, 4.1, 4.1], "optB88-vdW": [4.2, 4.1, 4.1], "spread": [0.0, 0.0, 0.0]}, "other_reactions": [{"equation": "Ru(EtCp)₂ → Ru(EtCp)* + EtCp*", "doubts": ["Some of these results are doubtful; see the notes after them."], "r²SCAN+rVV10": {"reaction_energy_eV": -3.98}, "notes_on_the_results": {"doubts": ["At 250 °C its product mostly falls back.", "One of its bonds parts where no saddle was located, so its saddle is that of another stage.", "Its saddle is very loose, or another motion's.", "On its path the molecule comes near its periodic image, so the values include that contact.", "Its reaction energy is that of a lower form of the product, to which no way was calculated."]}}], "notes_on_the_results": {"doubts": ["The bound molecule comes within 1.9 Å of its periodic image, so its energy includes that contact.", "The bound molecule has a bond far longer than in the gas (Ru–C, by 82%), so it's only loosely called whole. Its binding, and the barriers that count from it, are those of a molecule that has already opened or partly come apart.", "The program warned of the electronic state or energy of the bound molecule (uncompensated moments)."]}}, "SiOCH": {"cell": "1.45 nm², 109 atoms before the gas, 1×1 k-points and 540 eV", "whole_molecule": {"held_by": "no bond or hydrogen bond, going by distances", "shortest_distances_Å": {"its C to the face's H": 2.1}, "bader_charge_of_the_bound_molecule_e": 0.03, "binding_energy_eV": {"r²SCAN+rVV10": -0.84, "rev-vdW-DF2": -0.77, "optB88-vdW": -1.1, "HSE06-D3(BJ)": -0.97, "ωB97M-V": -0.9, "spread": "0.33 eV (39%)"}, "vibrations": "calculated", "desorption": {"log10_prefactor_per_second_at_250_C": 17.3, "log10_rate_constant_per_second": {"r²SCAN+rVV10": [8.6, 10.3, 11.4], "rev-vdW-DF2": [9.3, 10.9, 11.9], "optB88-vdW": [5.5, 7.8, 9.3], "HSE06-D3(BJ)": [7.0, 9.0, 10.3], "ωB97M-V": [7.8, 9.6, 10.8], "spread": [3.8, 3.1, 2.6]}}}, "fastest_reaction_by_r²SCAN+rVV10_at_250_C": {"equation": "O–H* + Ru(EtCp)₂ → O–Ru(EtCp)* + EtCpH", "doubts": ["Some of these results are doubtful; see the notes after them."], "sort": "exchange of its EtCp with the face's O–H", "lengths_at_its_top_Å": {"O–H, parting": 1.24, "H–C, forming": 1.35, "Ru–O, forming": 2.17}, "barrier_eV": {"r²SCAN+rVV10": 2.02, "rev-vdW-DF2": 1.98, "optB88-vdW": 1.91, "HSE06-D3(BJ)": 2.21, "ωB97M-V": 2.35, "spread": "0.44 eV (22%)"}, "reaction_energy_with_the_by_product_in_the_gas_eV": {"r²SCAN+rVV10": 1.98, "rev-vdW-DF2": 1.89, "optB88-vdW": 1.57, "HSE06-D3(BJ)": 1.96, "ωB97M-V": 2.02, "spread": "0.45 eV (23%)"}, "desorption_barrier_of_the_by_product_eV": {"r²SCAN+rVV10": 1.73, "rev-vdW-DF2": 1.62, "optB88-vdW": 1.71, "HSE06-D3(BJ)": 1.57, "ωB97M-V": 1.57, "spread": "0.16 eV (9%)"}, "vibrations": "calculated", "log10_prefactor_per_second_at_250_C": 12.2, "notes_on_the_results": {"doubts": ["A stretch of its way has no located saddle, and a higher one may lie there."]}}, "log10_rate_of_the_fastest_reaction_per_site_per_second": {"r²SCAN+rVV10": [-18.6, -14.5, -11.5], "rev-vdW-DF2": [-17.8, -13.6, -10.9], "optB88-vdW": [-13.9, -10.6, -8.3], "HSE06-D3(BJ)": [-18.7, -14.3, -11.4], "ωB97M-V": [-19.5, -15.1, -12.5], "spread": [5.6, 4.5, 4.2]}}}, "inhibitor_on_the_clean_surfaces": {"Ru(10-10)": {"cell": "0.92 nm², 64 atoms before the gas, 3×3 k-points and 510 eV", "whole_molecule": {"held_by": "1 bond between its N and the face's Ru", "shortest_distances_Å": {"its N to the face's Ru": 2.3}, "its_most_stretched_bond": "Si–N, by 5%", "bader_charge_of_the_bound_molecule_e": 0.03, "binding_energy_eV": {"r²SCAN+rVV10": -1.87, "rev-vdW-DF2": -1.58, "optB88-vdW": -1.63, "spread": "0.29 eV (16%)"}, "vibrations": "calculated", "desorption": {"log10_prefactor_per_second_at_250_C": 19.0, "log10_rate_constant_per_second": {"r²SCAN+rVV10": [-2.7, 1.5, 4.3], "rev-vdW-DF2": [0.7, 4.2, 6.6], "optB88-vdW": [0.2, 3.8, 6.2], "spread": [3.4, 2.7, 2.3]}}}, "fastest_reaction_by_r²SCAN+rVV10_at_250_C": {"equation": "SiMe₃(NMe₂) → C₅H₁₄NSi* + H*, by C–H scission", "doubts": ["Some of these results are doubtful; see the notes after them."], "sort": "scission of one of its C–H bonds", "lengths_at_its_top_Å": {"C–H, parting": 1.49}, "bader_charge_of_the_gas's_atoms_at_its_end_e": -0.53, "barrier_eV": {"r²SCAN+rVV10": 0.39, "rev-vdW-DF2": 0.35, "optB88-vdW": 0.4, "spread": "0.05 eV (13%)"}, "top_eV": {"r²SCAN+rVV10": -1.48, "rev-vdW-DF2": -1.23, "optB88-vdW": -1.23, "spread": "0.25 eV (17%)"}, "reaction_energy_eV": {"r²SCAN+rVV10": -2.36, "rev-vdW-DF2": -2.08, "optB88-vdW": -2.09, "spread": "0.28 eV (12%)"}, "vibrations": "calculated", "log10_prefactor_per_second_at_250_C": 12.7, "notes_on_the_results": {"doubts": ["Its reaction energy is that of a lower form of the product, to which no way was calculated."]}}, "log10_rate_of_the_fastest_reaction_per_site_per_second": {"r²SCAN+rVV10": [5.4, 5.3, 5.3], "rev-vdW-DF2": [5.4, 5.3, 5.3], "optB88-vdW": [5.4, 5.3, 5.3], "spread": [0.0, 0.0, 0.0]}, "other_reactions": [{"equation": "SiMe₃(NMe₂) → SiMe₃* + NMe₂*", "r²SCAN+rVV10": {"reaction_energy_eV": -2.11}}]}, "SiOCH": {"cell": "1.45 nm², 109 atoms before the gas, 1×1 k-points and 540 eV", "whole_molecule": {"held_by": "1 hydrogen bond between its N and the face's H", "shortest_distances_Å": {"its N to the face's H": 1.68}, "bader_charge_of_the_bound_molecule_e": 0.08, "binding_energy_eV": {"r²SCAN+rVV10": -0.84, "rev-vdW-DF2": -0.79, "optB88-vdW": -0.98, "HSE06-D3(BJ)": -0.88, "ωB97M-V": -0.82, "spread": "0.19 eV (23%)"}, "vibrations": "calculated", "desorption": {"log10_prefactor_per_second_at_250_C": 18.2, "log10_rate_constant_per_second": {"r²SCAN+rVV10": [9.3, 11.0, 12.2], "rev-vdW-DF2": [9.9, 11.5, 12.6], "optB88-vdW": [7.6, 9.7, 11.0], "HSE06-D3(BJ)": [8.8, 10.6, 11.8], "ωB97M-V": [9.5, 11.2, 12.3], "spread": [2.3, 1.8, 1.6]}}}, "fastest_reaction_by_r²SCAN+rVV10_at_250_C": {"equation": "O–H* + SiMe₃(NMe₂) → O–SiMe₃* + HNMe₂", "sort": "exchange of its NMe₂ with the face's O–H", "lengths_at_its_top_Å": {"O–H, parting": 1.65, "H–N, forming": 1.05, "Si–O, forming": 2.31}, "barrier_eV": {"r²SCAN+rVV10": 0.56, "rev-vdW-DF2": 0.52, "optB88-vdW": 0.49, "HSE06-D3(BJ)": 0.58, "ωB97M-V": 0.5, "spread": "0.09 eV (16%)"}, "top_eV": {"r²SCAN+rVV10": -0.28, "rev-vdW-DF2": -0.27, "optB88-vdW": -0.49, "HSE06-D3(BJ)": -0.3, "ωB97M-V": -0.32, "spread": "0.22 eV (79%)"}, "reaction_energy_with_the_by_product_in_the_gas_eV": {"r²SCAN+rVV10": -1.0, "rev-vdW-DF2": -0.93, "optB88-vdW": -1.06, "HSE06-D3(BJ)": -1.07, "ωB97M-V": -1.02, "spread": "0.14 eV (14%)"}, "desorption_barrier_of_the_by_product_eV": {"r²SCAN+rVV10": 0.41, "rev-vdW-DF2": 0.4, "optB88-vdW": 0.57, "HSE06-D3(BJ)": 0.46, "ωB97M-V": 0.45, "spread": "0.17 eV (41%)"}, "vibrations": "calculated", "log10_prefactor_per_second_at_250_C": 11.9}, "log10_rate_of_the_fastest_reaction_per_site_per_second": {"r²SCAN+rVV10": [0.6, 0.3, 0.0], "rev-vdW-DF2": [0.5, 0.2, 0.0], "optB88-vdW": [3.0, 2.2, 1.7], "HSE06-D3(BJ)": [0.8, 0.4, 0.2], "ωB97M-V": [1.1, 0.6, 0.4], "spread": [2.5, 2.0, 1.7]}}}, "inhibitor_layers": {"Ru(10-10)": {"form": "a layer of SiC₅H₁₄N from SiMe₃(NMe₂), held by C–Ru and N–Ru bonds (SiMe₃(NMe₂) → SiC₅H₁₄N* + ½ H₂)", "doubts": ["Some of these results are doubtful; see the notes after them."], "molecules_in_the_cell": 2, "molecules_per_nm2": 2.2, "height_Å": 5.8, "bonds_to_the_face": {"C–Ru": {"for_each_molecule": 1.0, "mean_Å": 2.13}, "N–Ru": {"for_each_molecule": 0.5, "mean_Å": 2.24}}, "share_of_the_face_hidden_from_above": 0.79, "widest_opening_from_above_Å": 3.9, "widest_opening_with_one_missing_Å": 4.4, "energy_of_adding_the_first_eV": {"r²SCAN+rVV10": -1.75, "rev-vdW-DF2": -1.53, "optB88-vdW": -1.42, "spread": "0.33 eV (19%)"}, "loss_by_heat": {"equation": "C₅H₁₄NSi* → CH₂* + C₄H₁₂NSi*", "doubts": ["Only the scission of one of each molecule's Si–C bonds was searched. Its other bonds may part far sooner.", "Some of these results are doubtful; see the notes after them."], "top_eV": {"r²SCAN+rVV10": 0.27, "rev-vdW-DF2": 0.23, "optB88-vdW": 0.28, "spread": "0.05 eV (19%)"}, "reaction_energy_eV": {"r²SCAN+rVV10": -0.29, "rev-vdW-DF2": -0.29, "optB88-vdW": -0.24, "spread": "0.05 eV (17%)"}, "vibrations": "calculated and estimated", "log10_rate_of_crossing_its_top_per_molecule_per_second": {"r²SCAN+rVV10": [9.3, 9.9, 10.3], "rev-vdW-DF2": [9.8, 10.3, 10.6], "optB88-vdW": [9.2, 9.8, 10.3], "spread": [0.6, 0.5, 0.3]}, "notes_on_the_results": {"doubts": ["By r²SCAN+rVV10 at 250 °C its product mostly falls back, so its rate of crossing is an upper limit on its decomposing by this path.", "In C₅H₁₄NSi* → CH₂* + C₄H₁₂NSi* nothing was followed to the gas. Its products lie where the path ended, which may be far above their lowest places. So the molecule may decompose nearly as fast as it crosses that top."]}}, "notes_on_the_results": {"doubts": ["The program warned of the cell with 3 molecules (density in vacuum, unconfirmed state)."]}}, "SiOCH": {"form": "a layer of SiC₃H₉ from SiMe₃(NMe₂), held by Si–O bonds, in place of some of the face's H (SiMe₃(NMe₂) + H* → SiC₃H₉* + C₂H₇N)", "doubts": ["Some of these results are doubtful; see the notes after them."], "molecules_in_the_cell": 1, "molecules_per_nm2": 0.7, "height_Å": 3.1, "bonds_to_the_face": {"Si–O": {"for_each_molecule": 1.0, "mean_Å": 1.65}}, "share_of_the_face_hidden_from_above": 0.2, "widest_opening_from_above_Å": 10.4, "face's_protons_left_in_the_cell": {"O–H": 1}, "energy_of_adding_the_first_eV": {"r²SCAN+rVV10": -1.0, "rev-vdW-DF2": -0.94, "optB88-vdW": -1.09, "HSE06-D3(BJ)": -1.1, "ωB97M-V": -1.03, "spread": "0.16 eV (16%)"}, "loss_by_H₂": {"equation": "C₃H₉Si* + H₂ → C₃H₁₀Si + H*", "top_eV": {"r²SCAN+rVV10": 2.55, "rev-vdW-DF2": 2.48, "optB88-vdW": 2.53, "HSE06-D3(BJ)": 2.57, "ωB97M-V": 2.67, "spread": "0.19 eV (7%)"}, "reaction_energy_with_the_by_product_in_the_gas_eV": {"r²SCAN+rVV10": 1.37, "rev-vdW-DF2": 1.31, "optB88-vdW": 1.5, "HSE06-D3(BJ)": 1.38, "ωB97M-V": 1.38, "spread": "0.19 eV (14%)"}, "vibrations": "calculated", "log10_rate_per_molecule_per_second": {"r²SCAN+rVV10": [-27.3, -21.4, -17.4], "rev-vdW-DF2": [-26.5, -20.7, -16.8], "optB88-vdW": [-27.1, -21.2, -17.2], "HSE06-D3(BJ)": [-27.5, -21.5, -17.5], "ωB97M-V": [-28.8, -22.6, -18.4], "spread": [2.3, 1.9, 1.6]}}, "notes_on_the_results": {"doubts": ["The layer that we call full hides 20% of the face, not counting the face's own groups, and has an opening 10.4 Å wide. One more molecule can be added, and only our criterion on its energy stops the layer there."]}}}, "precursor_on_a_full_layer": {"Ru(10-10)": {"note": "These take the layer as given, though r²SCAN+rVV10 doesn't show it to stay at 150 or 250 or 350 °C.", "cell": "0.92 nm², with 106 atoms in the slab and its layer, 3×3 k-points and a cutoff of 510 eV", "not_searched": ["The products of scission of its Ru–EtCp bond didn't keep their bonds as DFT relaxed them."], "whole_molecule": {"held_by": "no bond or hydrogen bond, going by distances", "shortest_distances_Å": {"its H to an inhibitor's H": 2.21}, "height_of_its_Ru_above_the_undisturbed_layer's_highest_heavy_atom_Å": 0.3, "bader_charge_of_the_bound_molecule_e": -0.01, "binding_energy_eV": {"r²SCAN+rVV10": -1.1, "rev-vdW-DF2": -0.97, "optB88-vdW": -1.34, "spread": "0.37 eV (34%)"}, "vibrations": "estimated", "desorption": {"log10_prefactor_per_second_at_250_C": 18.2, "log10_rate_constant_per_second": {"r²SCAN+rVV10": [6.5, 8.8, 10.3], "rev-vdW-DF2": [8.1, 10.0, 11.3], "optB88-vdW": [3.6, 6.4, 8.3], "spread": [4.5, 3.6, 3.0]}}}, "fastest_reaction_by_r²SCAN+rVV10_at_250_C": {"equation": "Ru(EtCp)₂ → C₁₄H₁₇Ru* + H*, by C–H scission", "doubts": ["Some of these results are doubtful; see the notes after them."], "sort": "scission of one of its C–H bonds", "lengths_at_its_top_Å": {"C–H, parting": 1.53}, "barrier_eV": {"r²SCAN+rVV10": 0.81, "rev-vdW-DF2": 0.87, "optB88-vdW": 0.96, "spread": "0.15 eV (19%)"}, "reaction_energy_eV": {"r²SCAN+rVV10": -0.99, "rev-vdW-DF2": -0.77, "optB88-vdW": -1.1, "spread": "0.33 eV (33%)"}, "vibrations": "estimated", "log10_prefactor_per_second_at_250_C": 13.0, "notes_on_the_results": {"doubts": ["By r²SCAN+rVV10 at 250 °C its H could return within a second, so its rate holds only if that H is carried off."]}}, "log10_rate_of_the_fastest_reaction_per_site_per_second": {"r²SCAN+rVV10": [3.8, 2.9, 2.3], "rev-vdW-DF2": [1.8, 1.2, 0.8], "optB88-vdW": [4.0, 3.7, 3.0], "spread": [2.2, 2.5, 2.2]}}, "SiOCH": {"cell": "1.45 nm², with 121 atoms in the slab and its layer, 1×1 k-points and a cutoff of 540 eV", "whole_molecule": {"held_by": "no bond or hydrogen bond, going by distances", "shortest_distances_Å": {"its C to the face's H": 2.61}, "height_of_its_Ru_above_the_undisturbed_layer's_highest_heavy_atom_Å": 0.3, "bader_charge_of_the_bound_molecule_e": 0.01, "binding_energy_eV": {"r²SCAN+rVV10": -0.72, "rev-vdW-DF2": -0.67, "optB88-vdW": -0.98, "HSE06-D3(BJ)": -0.82, "ωB97M-V": -0.82, "spread": "0.31 eV (43%)"}, "vibrations": "estimated", "desorption": {"log10_prefactor_per_second_at_250_C": 18.2, "log10_rate_constant_per_second": {"r²SCAN+rVV10": [10.9, 12.4, "at once"], "rev-vdW-DF2": [11.6, 12.9, "at once"], "optB88-vdW": [7.9, 9.9, 11.2], "HSE06-D3(BJ)": [9.7, 11.4, 12.5], "ωB97M-V": [9.7, 11.4, 12.5], "spread": [3.7, 3.0, null]}}}, "fastest_reaction_by_r²SCAN+rVV10_at_250_C": {"equation": "O–H* + Ru(EtCp)₂ → O–Ru(EtCp)* + EtCpH", "sort": "exchange of its EtCp with the face's O–H", "lengths_at_its_top_Å": {"O–H, parting": 1.26, "H–C, forming": 1.35, "Ru–O, forming": 2.14}, "barrier_eV": {"r²SCAN+rVV10": 2.51, "rev-vdW-DF2": 2.48, "optB88-vdW": 2.36, "HSE06-D3(BJ)": 2.73, "ωB97M-V": 2.84, "spread": "0.48 eV (19%)"}, "reaction_energy_with_the_by_product_in_the_gas_eV": {"r²SCAN+rVV10": 2.46, "rev-vdW-DF2": 2.47, "optB88-vdW": 2.09, "HSE06-D3(BJ)": 2.47, "ωB97M-V": 2.47, "spread": "0.38 eV (15%)"}, "desorption_barrier_of_the_by_product_eV": {"r²SCAN+rVV10": 1.43, "rev-vdW-DF2": 1.43, "optB88-vdW": 1.5, "HSE06-D3(BJ)": 1.28, "ωB97M-V": 1.28, "spread": "0.22 eV (15%)"}, "vibrations": "estimated", "log10_prefactor_per_second_at_250_C": 12.8}, "log10_rate_of_the_fastest_reaction_per_site_per_second": {"r²SCAN+rVV10": [-24.7, -19.2, -15.8], "rev-vdW-DF2": [-24.7, -19.3, -16.0], "optB88-vdW": [-20.2, -15.6, -12.7], "HSE06-D3(BJ)": [-24.8, -19.7, -16.6], "ωB97M-V": [-25.2, -20.5, -17.4], "spread": [5.0, 4.9, 4.7]}}}, "precursor_on_a_layer_with_one_molecule_missing": {"Ru(10-10)": {"note": "These take the layer as given, though r²SCAN+rVV10 doesn't show it to stay at 150 or 250 or 350 °C.", "cell": "0.92 nm², with 85 atoms in the slab and its layer, 3×3 k-points and a cutoff of 510 eV", "doubts": ["Some of these results are doubtful; see the notes after them."], "not_searched": ["No further reaction was searched, since in the learned potential the precursor reacts freely with the face itself."], "whole_molecule": {"held_by": "no bond or hydrogen bond, going by distances", "shortest_distances_Å": {"its H to the face's Ru": 2.18}, "height_of_its_Ru_above_the_undisturbed_layer's_highest_heavy_atom_Å": -0.1, "bader_charge_of_the_bound_molecule_e": -0.06, "binding_energy_eV": {"r²SCAN+rVV10": -1.43, "rev-vdW-DF2": -1.15, "optB88-vdW": -1.46, "spread": "0.31 eV (22%)"}, "vibrations": "estimated", "desorption": {"log10_prefactor_per_second_at_250_C": 18.2, "log10_rate_constant_per_second": {"r²SCAN+rVV10": [2.6, 5.6, 7.6], "rev-vdW-DF2": [5.9, 8.3, 9.9], "optB88-vdW": [2.2, 5.2, 7.3], "spread": [3.7, 3.1, 2.6]}}}, "fastest_reaction_by_r²SCAN+rVV10_at_250_C": {"equation": "Ru(EtCp)₂ → C₁₄H₁₇Ru* + H*, by C–H scission", "sort": "scission of one of its C–H bonds", "lengths_at_its_top_Å": {"C–H, parting": 1.57}, "barrier_eV": {"r²SCAN+rVV10": 0.77, "rev-vdW-DF2": 0.74, "optB88-vdW": 0.88, "spread": "0.14 eV (18%)"}, "top_eV": {"r²SCAN+rVV10": -0.66, "rev-vdW-DF2": -0.4, "optB88-vdW": -0.59, "spread": "0.26 eV (39%)"}, "reaction_energy_eV": {"r²SCAN+rVV10": -1.74, "rev-vdW-DF2": -1.38, "optB88-vdW": -1.49, "spread": "0.36 eV (21%)"}, "vibrations": "estimated", "log10_prefactor_per_second_at_250_C": 13.6}, "log10_rate_of_the_fastest_reaction_per_site_per_second": {"r²SCAN+rVV10": [4.2, 4.1, 4.1], "rev-vdW-DF2": [4.2, 4.0, 3.6], "optB88-vdW": [4.2, 4.1, 4.1], "spread": [0.0, 0.1, 0.5]}, "notes_on_the_results": {"doubts": ["The bound precursor comes within 2.4 Å of its periodic image, so its energy includes that contact."]}}, "SiOCH": "The cell holds one molecule, so this is the clean surface."}, "comparison": {"about": "These are calculated steps on ideal slabs, and no forecast of whether or where a film grows, even where the methods agree. A rule that we built on such steps called 22 of 50 published cases of selective deposition rightly (44%), where always saying “no selectivity” gets 25. What follows comes from the same states as the rates above. The precursor's uptake is how often an empty site gains it for at least a second. Where the bound molecule stays that long, every collision is assumed to count, less any that a calculated saddle before that state turns back. Otherwise it's the collisions times the chance of its likeliest reaction that leaves its central atom there. It has a range where a product can fall back or carry that atom off, or where the whole molecule, if it ignored its neighbours, would fill most sites but leaves within a second, as the further step that uses that state up takes a second or no time. Where r²SCAN+rVV10 has a by-product leave within that second, its calculated exit is the further step, and gives no range. By our own criterion the inhibitor stays where a lone molecule takes the layer's form within 100 s at 100 Pa, and then can't return to the gas within a second. A form that loses an H to a metal, or an acidic one to a bare metallic nitride's N or a metal's adsorbed O (whose hop to the metal is assumed), stays instead unless it's over 0.2 eV uphill in free energy, with that H adsorbed or gone as H₂ at 0.1 Pa, and always where we lack the H's energy. The layer is then taken to be complete, unless heat removes one of its molecules, or takes one over the top of a scission on a metal (other than a β hydrogen's), within a second, which may only thin it, and the precursor then has no rate. Nor has it where a form that wouldn't last crosses such a top, or loses one of two fragments other than H, sooner than it returns to the gas. Otherwise, where no form stays the surface is taken to be clean, though a few molecules may still break there, and where only another form does, whose layer wasn't calculated, the precursor has no rate. A layer is full by our own cut-off on what a further molecule gains, and a missing molecule's site is as it was before the inhibitor came. Further bonds, cross-links and reactions of a molecule's leftover ligands are left out, and only a few sorts of loss were searched. A form that has given off a by-product is assumed not to return, though on a hydroxylated oxide it might, by taking a neighbouring OH's proton.", "the_inhibitor's_fate": {"Ru(10-10)": {"note": "These leave out a possible way of decomposing, which wasn't searched.", "r²SCAN+rVV10": ["thins or decomposes", "thins or decomposes", "thins or decomposes"], "rev-vdW-DF2": ["thins or decomposes", "thins or decomposes", "thins or decomposes"], "optB88-vdW": ["thins or decomposes", "thins or decomposes", "thins or decomposes"]}, "SiOCH": {"note": "These leave out its decomposition, which has no calculated rate.", "r²SCAN+rVV10": ["stays", "stays", "stays"], "rev-vdW-DF2": ["stays", "stays", "stays"], "optB88-vdW": ["stays", "stays", "stays"], "HSE06-D3(BJ)": ["stays", "stays", "stays"], "ωB97M-V": ["stays", "stays", "stays"]}}, "log10_of_the_precursor's_uptake_on_Ru(10-10)_over_that_on_SiOCH": {"without the inhibitor": {"r²SCAN+rVV10": ["18.8 to 22.8", 18.6, 15.6], "rev-vdW-DF2": ["19.1 to 22.0", 17.8, 15.0], "optB88-vdW": ["14.4 to 18.1", 14.7, 12.4], "spread": [4.7, 3.9, 3.2]}}, "at_250_C": {"the inhibitor": "By r²SCAN+rVV10, on Ru(10-10) the inhibitor thins or decomposes, and on SiOCH it stays. On Ru(10-10) heat breaks up a better-held molecule of the layer in very roughly 10^-10 s (C₅H₁₄NSi* → CH₂* + C₄H₁₂NSi*, -0.3 eV), though its fragments may rejoin. What that leaves can differ from the calculated gap. On SiOCH one more molecule would still lower the free energy, by about 0.4 eV, so a real layer may be denser, and may block better. On SiOCH the layer that we call full hides only 20% of the face, not counting any groups of the face's own. On SiOCH no rate is given for the layer's loss by heat.", "without the inhibitor": "By r²SCAN+rVV10, on Ru(10-10) the precursor binds by 3.8 eV and stays, and is assumed to be taken up at every collision, which is an upper limit, as any barrier on its way in is left out. On Ru(10-10) its bound state already has a bond far longer than in the gas, and so is partly reacted. On SiOCH the precursor is taken up by reacting (O–H* + Ru(EtCp)₂ → O–Ru(EtCp)* + EtCpH), at under 10^-10 s⁻¹. On SiOCH part of that reaction's way has no calculated top, so the rate may be too high. Its calculated uptake is at least tenfold faster on Ru(10-10) by all 3 methods."}}, "run_times": {"about": "Measured hours of all the calculations that this pair draws on, most of which other records share. A card is a GPU.", "programs": ["dft", "dft", "PET-MAD-S 1.6.0", "simple-dftd3 1.7"], "r²SCAN+rVV10": {"core_hours": 3014.83, "card_hours": 0.04}, "rev-vdW-DF2": {"core_hours": 105.36}, "optB88-vdW": {"core_hours": 108.84}, "HSE06-D3(BJ)": {"core_hours": 0.42, "card_hours": 0.15}, "ωB97M-V": {"core_hours": 1.03, "card_hours": 0.32}, "searches, and other runs": {"core_hours": 457.59, "card_hours": 0.16}}}